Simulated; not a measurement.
{"material": "amorphous Ge₀.₅Ta₀.₅O₁.₉₃N₀.₂₁ on GaN", "family": "amorphous insulators on GaN and silicon carbide", "design": {"channel": "GaN", "host": "Ta", "guest": "Ge", "share": 0.5, "nitrogen": 0.1}, "what": "one periodic stack of amorphous Ge₀.₅Ta₀.₅O₁.₉₃N₀.₂₁ and GaN(0001), with two interfaces", "formula": "Ga120Ta18Ge18H18N128O78", "method": "Quenched from the melt with the learned potential PET-MAD, and partly relaxed in r²SCAN with the channel's inner planes held. The barriers use this stack's line-up, HSE06 edges for the channel, and dielectric-dependent PBE0 edges for the vibrating glass. The channel is two mirrored halves, whose backs are capped with hydrogen and face each other across a gap.", "check_against_measurements": {"summary": "Barriers for holes were compared with 18 photoemission values from three groups, mostly of simple oxides on GaN. A change of insulator within one group's values was 0.63 eV off, against 1.03 eV for predicting no change, but among the metal oxides alone it was hardly better than predicting no change. Barriers for electrons failed the same check (1.6 eV off, no better than no change), and oxynitrides, the interface's own dipole and the other properties are unchecked.", "properties": {"barrier for holes": {"bar": "missed, with an error in a change of 0.63 eV, where 0.5 was allowed and predicting no change gives 1.03", "least_change_taken_as_resolved": "0.65 eV"}}, "failed": {"barrier for electrons": "an error in a change of 1.63 eV, against a bar of 0.50 and 1.60 for predicting no change"}}, "known_limit": "Against 12 measured cases on GaN and SiC, ten of this method's conduction edges were within about 0.8 eV, as often high as low. MgO's was about 3 eV too low, and that of an oxide of Al and Ti 1.5 eV too high. So a change in the barrier for electrons between insulators was no better than predicting none.", "caveats": ["By our own rule, a cell is partly crystallised if its cations' strongest Bragg peak is over half a perfect crystal's. Glassy ones have 0.15 to 0.4 of it, and some lie between.", "The hybrid's gaps of these glasses can miss those of real films by about 2 eV either way. Silica's is 9.9 eV against a measured 8.9 (Afanas'ev and Stesmans, 2000), and MgO's barriers on GaN are 2.3 eV for holes and 0.1 for electrons, against a measured 1.2 and 2.8 (Supardan and colleagues, 2019)."], "against_photoemission": "This very pair wasn't compared. In the check's Ta₂O₅ on GaN, the insulator's conduction edge over the channel's valence edge is 0.78 eV above one group's measured value, and the barrier for holes is 0.44 eV above one group's measured value. Nitrogen moves the valence edge, and this design may miss by another amount.", "quench_ps": 13.8, "partly_crystallised": false, "strongest_bragg_peak_of_the_cations": 0.227, "barriers_ev": {"electrons": 0.966, "holes": 1.229}, "r2scan_gap_at_one_k_point_ev": 2.183, "largest_force_left_ev_angstrom": 0.099, "structure_from_learned_potential": {"lattice_angstrom": [[9.567, 5.524, 0.0], [-9.567, 5.524, 0.0], [0.0, 0.0, 48.178]], "sites_fractional": [["Ga", 0.0012, 0.5011, 0.5815], ["Ga", 0.1614, 0.8303, 0.582], ["Ga", 0.0002, 0.0008, 0.58], ["Ga", 0.1637, 0.3342, 0.5805], ["Ga", 0.3425, 0.6739, 0.5831], ["Ga", 0.3326, 0.1648, 0.58], ["Ga", 0.5044, 0.502, 0.5815], ["Ga", 0.676, 0.8396, 0.5828], ["Ga", 0.4982, 0.0006, 0.581], ["Ga", 0.6644, 0.3325, 0.5839], ["Ga", 0.8267, 0.6724, 0.5859], ["Ga", 0.8304, 0.1712, 0.5826], ["N", 0.1714, 0.6684, 0.5694], ["N", 0.3285, 0.9955, 0.5687], ["N", 0.1681, 0.1701, 0.5681], ["N", 0.334, 0.501, 0.5705], ["N", 0.5052, 0.8378, 0.5685], ["N", 0.4993, 0.332, 0.5688], ["N", 0.6641, 0.6675, 0.5677], ["N", 0.8374, 0.0094, 0.5685], ["N", 0.6629, 0.168, 0.5691], ["N", 0.8317, 0.5007, 0.5705], ["N", 0.9966, 0.8312, 0.5691], ["N", 1.0, 0.3357, 0.5684], ["Ga", 0.1679, 0.6671, 0.5287], ["Ga", 0.3325, 0.9987, 0.5282], ["Ga", 0.1668, 0.1671, 0.5278], ["Ga", 0.3343, 0.5009, 0.5289], ["Ga", 0.5012, 0.8338, 0.5285], ["Ga", 0.5008, 0.3336, 0.5284], ["Ga", 0.6673, 0.6673, 0.5283], ["Ga", 0.833, 0.001, 0.5284], ["Ga", 0.6663, 0.1673, 0.5286], ["Ga", 0.8325, 0.5003, 0.5295], ["Ga", 0.9986, 0.8317, 0.5286], ["Ga", 0.9995, 0.3334, 0.5281], ["N", 0.0, 0.5, 0.5152], ["N", 0.1667, 0.8333, 0.5152], ["N", 0.0, 0.0, 0.5152], ["N", 0.1667, 0.3333, 0.5152], ["N", 0.3333, 0.6667, 0.5152], ["N", 0.3333, 0.1667, 0.5152], ["N", 0.5, 0.5, 0.5152], ["N", 0.6667, 0.8333, 0.5152], ["N", 0.5, 0.0, 0.5152], ["N", 0.6667, 0.3333, 0.5152], ["N", 0.8333, 0.6667, 0.5152], ["N", 0.8333, 0.1667, 0.5152], ["Ga", 0.0, 0.5, 0.4746], ["Ga", 0.1667, 0.8333, 0.4746], ["Ga", 0.0, 0.0, 0.4746], ["Ga", 0.1667, 0.3333, 0.4746], ["Ga", 0.3333, 0.6667, 0.4746], ["Ga", 0.3333, 0.1667, 0.4746], ["Ga", 0.5, 0.5, 0.4746], ["Ga", 0.6667, 0.8333, 0.4746], ["Ga", 0.5, 0.0, 0.4746], ["Ga", 0.6667, 0.3333, 0.4746], ["Ga", 0.8333, 0.6667, 0.4746], ["Ga", 0.8333, 0.1667, 0.4746], ["N", 0.1667, 0.6667, 0.4613], ["N", 0.3333, 1.0, 0.4613], ["N", 0.1667, 0.1667, 0.4613], ["N", 0.3333, 0.5, 0.4613], ["N", 0.5, 0.8333, 0.4613], ["N", 0.5, 0.3333, 0.4613], ["N", 0.6667, 0.6667, 0.4613], ["N", 0.8333, 1.0, 0.4613], ["N", 0.6667, 0.1667, 0.4613], ["N", 0.8333, 0.5, 0.4613], ["N", 0.0, 0.8333, 0.4613], ["N", 1.0, 0.3333, 0.4613], ["Ga", 0.1667, 0.6667, 0.4207], ["Ga", 0.3333, 1.0, 0.4207], ["Ga", 0.1667, 0.1667, 0.4207], ["Ga", 0.3333, 0.5, 0.4207], ["Ga", 0.5, 0.8333, 0.4207], ["Ga", 0.5, 0.3333, 0.4207], ["Ga", 0.6667, 0.6667, 0.4207], ["Ga", 0.8333, 1.0, 0.4207], ["Ga", 0.6667, 0.1667, 0.4207], ["Ga", 0.8333, 0.5, 0.4207], ["Ga", 0.0, 0.8333, 0.4207], ["Ga", 1.0, 0.3333, 0.4207], ["N", 0.0, 0.5, 0.4074], ["N", 0.1667, 0.8333, 0.4074], ["N", 0.0, 0.0, 0.4074], ["N", 0.1667, 0.3333, 0.4074], ["N", 0.3333, 0.6667, 0.4074], ["N", 0.3333, 0.1667, 0.4074], ["N", 0.5, 0.5, 0.4074], ["N", 0.6667, 0.8333, 0.4074], ["N", 0.5, 0.0, 0.4074], ["N", 0.6667, 0.3333, 0.4074], ["N", 0.8333, 0.6667, 0.4074], ["N", 0.8333, 0.1667, 0.4074], ["Ga", 0.0, 0.5, 0.3667], ["Ga", 0.1667, 0.8333, 0.3667], ["Ga", 0.0, 0.0, 0.3667], ["Ga", 0.1667, 0.3333, 0.3667], ["Ga", 0.3333, 0.6667, 0.3667], ["Ga", 0.3333, 0.1667, 0.3667], ["Ga", 0.5, 0.5, 0.3667], ["Ga", 0.6667, 0.8333, 0.3667], ["Ga", 0.5, 0.0, 0.3667], ["Ga", 0.6667, 0.3333, 0.3667], ["Ga", 0.8333, 0.6667, 0.3667], ["Ga", 0.8333, 0.1667, 0.3667], ["N", 0.1667, 0.6667, 0.3535], ["N", 0.3333, 1.0, 0.3535], ["N", 0.1667, 0.1667, 0.3535], ["N", 0.3333, 0.5, 0.3535], ["N", 0.5, 0.8333, 0.3535], ["N", 0.5, 0.3333, 0.3535], ["N", 0.6667, 0.6667, 0.3535], ["N", 0.8333, 1.0, 0.3535], ["N", 0.6667, 0.1667, 0.3535], ["N", 0.8333, 0.5, 0.3535], ["N", 0.0, 0.8333, 0.3535], ["N", 1.0, 0.3333, 0.3535], ["H", 0.3333, 1.0, 0.3323], ["H", 0.1667, 0.1667, 0.3323], ["H", 0.3333, 0.5, 0.3323], ["H", 0.5, 0.8333, 0.3323], ["H", 0.6667, 0.6667, 0.3323], ["H", 0.6667, 0.1667, 0.3323], ["H", 0.8333, 0.5, 0.3323], ["H", 0.0, 0.8333, 0.3323], ["H", 1.0, 0.3333, 0.3323], ["Ga", 0.9976, 0.5061, 0.0013], ["Ga", 0.1697, 0.8377, 0.9994], ["Ga", 0.0006, 0.0031, 0.0007], ["Ga", 0.1643, 0.3341, 0.0012], ["Ga", 0.3333, 0.665, 0.0024], ["Ga", 0.3353, 0.1707, 0.0002], ["Ga", 0.4948, 0.5004, 0.9995], ["Ga", 0.6668, 0.8375, 0.999], ["Ga", 0.4993, 0.0046, 1.0], ["Ga", 0.6659, 0.3394, 0.9993], ["Ga", 0.8326, 0.6725, 0.9992], ["Ga", 0.8324, 0.1695, 0.9995], ["N", 0.1674, 0.6695, 0.014], ["N", 0.3339, 0.0038, 0.0136], ["N", 0.1682, 0.1695, 0.0132], ["N", 0.3307, 0.4987, 0.0146], ["N", 0.4992, 0.836, 0.0128], ["N", 0.5, 0.3372, 0.0134], ["N", 0.6624, 0.6681, 0.0126], ["N", 0.8333, 0.0039, 0.014], ["N", 0.6656, 0.1726, 0.0131], ["N", 0.831, 0.5046, 0.0134], ["N", 0.0024, 0.8349, 0.0134], ["N", 0.9981, 0.3376, 0.0128], ["Ga", 0.1667, 0.6674, 0.0541], ["Ga", 0.3335, 0.0003, 0.0538], ["Ga", 0.167, 0.1666, 0.0538], ["Ga", 0.3336, 0.4996, 0.0545], ["Ga", 0.5008, 0.8342, 0.0536], ["Ga", 0.5003, 0.3339, 0.0537], ["Ga", 0.6661, 0.6669, 0.0532], ["Ga", 0.8332, 0.0004, 0.0538], ["Ga", 0.6667, 0.1679, 0.0535], ["Ga", 0.8325, 0.5006, 0.0537], ["Ga", 0.0005, 0.8332, 0.0536], ["Ga", 0.9993, 0.3336, 0.0537], ["N", 0.0, 0.5, 0.0672], ["N", 0.1667, 0.8333, 0.0672], ["N", 0.0, 0.0, 0.0672], ["N", 0.1667, 0.3333, 0.0672], ["N", 0.3333, 0.6667, 0.0672], ["N", 0.3333, 0.1667, 0.0672], ["N", 0.5, 0.5, 0.0672], ["N", 0.6667, 0.8333, 0.0672], ["N", 0.5, 0.0, 0.0672], ["N", 0.6667, 0.3333, 0.0672], ["N", 0.8333, 0.6667, 0.0672], ["N", 0.8333, 0.1667, 0.0672], ["Ga", 0.0, 0.5, 0.1078], ["Ga", 0.1667, 0.8333, 0.1078], ["Ga", 0.0, 0.0, 0.1078], ["Ga", 0.1667, 0.3333, 0.1078], ["Ga", 0.3333, 0.6667, 0.1078], ["Ga", 0.3333, 0.1667, 0.1078], ["Ga", 0.5, 0.5, 0.1078], ["Ga", 0.6667, 0.8333, 0.1078], ["Ga", 0.5, 0.0, 0.1078], ["Ga", 0.6667, 0.3333, 0.1078], ["Ga", 0.8333, 0.6667, 0.1078], ["Ga", 0.8333, 0.1667, 0.1078], ["N", 0.1667, 0.6667, 0.1211], ["N", 0.3333, 1.0, 0.1211], ["N", 0.1667, 0.1667, 0.1211], ["N", 0.3333, 0.5, 0.1211], ["N", 0.5, 0.8333, 0.1211], ["N", 0.5, 0.3333, 0.1211], ["N", 0.6667, 0.6667, 0.1211], ["N", 0.8333, 1.0, 0.1211], ["N", 0.6667, 0.1667, 0.1211], ["N", 0.8333, 0.5, 0.1211], ["N", 0.0, 0.8333, 0.1211], ["N", 1.0, 0.3333, 0.1211], ["Ga", 0.1667, 0.6667, 0.1617], ["Ga", 0.3333, 1.0, 0.1617], ["Ga", 0.1667, 0.1667, 0.1617], ["Ga", 0.3333, 0.5, 0.1617], ["Ga", 0.5, 0.8333, 0.1617], ["Ga", 0.5, 0.3333, 0.1617], ["Ga", 0.6667, 0.6667, 0.1617], ["Ga", 0.8333, 1.0, 0.1617], ["Ga", 0.6667, 0.1667, 0.1617], ["Ga", 0.8333, 0.5, 0.1617], ["Ga", 0.0, 0.8333, 0.1617], ["Ga", 1.0, 0.3333, 0.1617], ["N", 0.0, 0.5, 0.175], ["N", 0.1667, 0.8333, 0.175], ["N", 0.0, 0.0, 0.175], ["N", 0.1667, 0.3333, 0.175], ["N", 0.3333, 0.6667, 0.175], ["N", 0.3333, 0.1667, 0.175], ["N", 0.5, 0.5, 0.175], ["N", 0.6667, 0.8333, 0.175], ["N", 0.5, 0.0, 0.175], ["N", 0.6667, 0.3333, 0.175], ["N", 0.8333, 0.6667, 0.175], ["N", 0.8333, 0.1667, 0.175], ["Ga", 0.0, 0.5, 0.2156], ["Ga", 0.1667, 0.8333, 0.2156], ["Ga", 0.0, 0.0, 0.2156], ["Ga", 0.1667, 0.3333, 0.2156], ["Ga", 0.3333, 0.6667, 0.2156], ["Ga", 0.3333, 0.1667, 0.2156], ["Ga", 0.5, 0.5, 0.2156], ["Ga", 0.6667, 0.8333, 0.2156], ["Ga", 0.5, 0.0, 0.2156], ["Ga", 0.6667, 0.3333, 0.2156], ["Ga", 0.8333, 0.6667, 0.2156], ["Ga", 0.8333, 0.1667, 0.2156], ["N", 0.1667, 0.6667, 0.2289], ["N", 0.3333, 1.0, 0.2289], ["N", 0.1667, 0.1667, 0.2289], ["N", 0.3333, 0.5, 0.2289], ["N", 0.5, 0.8333, 0.2289], ["N", 0.5, 0.3333, 0.2289], ["N", 0.6667, 0.6667, 0.2289], ["N", 0.8333, 1.0, 0.2289], ["N", 0.6667, 0.1667, 0.2289], ["N", 0.8333, 0.5, 0.2289], ["N", 0.0, 0.8333, 0.2289], ["N", 1.0, 0.3333, 0.2289], ["H", 0.3333, 1.0, 0.2501], ["H", 0.1667, 0.1667, 0.2501], ["H", 0.3333, 0.5, 0.2501], ["H", 0.5, 0.8333, 0.2501], ["H", 0.6667, 0.6667, 0.2501], ["H", 0.6667, 0.1667, 0.2501], ["H", 0.8333, 0.5, 0.2501], ["H", 0.0, 0.8333, 0.2501], ["H", 1.0, 0.3333, 0.2501], ["Ge", 0.674, 0.0147, 0.9485], ["Ta", 0.0304, 0.8988, 0.8249], ["O", 0.9106, 0.3693, 0.6649], ["O", 0.3115, 0.1424, 0.6184], ["Ge", 0.1761, 0.6711, 0.9506], ["Ta", 0.6451, 0.4061, 0.7935], ["O", 0.1241, 0.6835, 0.7721], ["O", 0.8426, 0.1846, 0.7056], ["O", 0.1814, 0.9773, 0.9141], ["Ta", 0.6686, 0.1222, 0.7147], ["O", 0.4696, 0.4479, 0.7216], ["Ta", 0.5408, 0.9655, 0.8823], ["O", 0.6609, 0.4892, 0.9158], ["O", 0.0014, 0.5554, 0.9632], ["N", 0.7222, 0.7212, 0.7114], ["O", 0.9489, 0.7968, 0.7913], ["O", 0.7995, 0.8058, 0.6111], ["O", 0.8821, 0.9401, 0.8271], ["Ta", 0.0254, 0.442, 0.8925], ["O", 0.598, 0.5151, 0.8098], ["Ge", 0.0145, 0.8633, 0.9006], ["O", 0.6392, 0.8389, 0.6607], ["O", 0.5186, 0.0153, 0.9611], ["O", 0.2874, 0.682, 0.8172], ["O", 0.5631, 0.6932, 0.7567], ["O", 0.155, 0.6035, 0.6645], ["O", 0.6782, 0.3138, 0.8239], ["O", 0.8361, 0.5893, 0.6225], ["O", 0.4744, 0.0006, 0.6204], ["Ge", 0.842, 0.8585, 0.9488], ["O", 0.554, 0.5557, 0.6695], ["O", 0.6689, 0.3876, 0.9613], ["O", 0.5665, 0.5165, 0.6175], ["O", 0.3612, 0.9591, 0.8053], ["O", 0.3207, 0.048, 0.6696], ["Ge", 0.2233, 0.7315, 0.8462], ["O", 0.6382, 0.8997, 0.8592], ["N", 0.6825, 0.8598, 0.9595], ["O", 0.4094, 0.6377, 0.6942], ["N", 0.6224, 0.1181, 0.6689], ["Ta", 0.3383, 0.0089, 0.9354], ["O", 0.827, 0.5849, 0.6726], ["O", 0.0703, 0.7744, 0.6751], ["Ge", 0.324, 0.911, 0.7367], ["O", 0.2986, 0.6201, 0.9642], ["O", 0.1069, 0.1039, 0.6662], ["Ta", 0.4922, 0.2656, 0.7325], ["O", 0.4683, 0.1922, 0.9163], ["O", 0.9643, 0.69, 0.9107], ["O", 0.5949, 0.8953, 0.7161], ["O", 0.3695, 0.8624, 0.8619], ["Ta", 0.5857, 0.8773, 0.7617], ["Ge", 0.7491, 0.2387, 0.8442], ["Ge", 0.603, 0.7689, 0.6945], ["O", 0.1188, 0.3514, 0.9062], ["O", 0.6757, 0.9443, 0.6171], ["Ge", 0.9597, 0.6682, 0.7716], ["O", 0.5528, 0.3216, 0.6705], ["N", 0.3973, 0.834, 0.7611], ["O", 0.1879, 0.5849, 0.9205], ["O", 0.2208, 0.9547, 0.7587], ["Ta", 0.2609, 0.4501, 0.9362], ["O", 0.8904, 0.4267, 0.9166], ["O", 0.1113, 0.7942, 0.6199], ["Ge", 0.3181, 0.07, 0.7868], ["O", 0.071, 0.94, 0.7113], ["O", 0.8994, 0.3345, 0.8639], ["Ta", 0.4854, 0.1481, 0.6491], ["O", 0.1458, 0.3165, 0.6213], ["O", 0.6333, 0.8821, 0.799], ["O", 0.6092, 0.1409, 0.8673], ["O", 0.3388, 0.3247, 0.652], ["O", 0.3969, 0.7013, 0.6201], ["O", 0.7909, 0.1351, 0.8239], ["Ta", 0.3742, 0.4232, 0.6845], ["Ge", 0.7359, 0.9588, 0.8285], ["O", 0.8901, 0.1179, 0.6546], ["Ta", 0.8387, 0.9338, 0.6408], ["Ge", 0.7875, 0.1967, 0.6517], ["Ta", 0.6551, 0.4857, 0.6469], ["O", 0.8762, 0.8485, 0.6689], ["O", 0.8122, 0.168, 0.9619], ["Ge", 0.2788, 0.7853, 0.7909], ["O", 0.3117, 0.2318, 0.7067], ["N", 0.2201, 0.8433, 0.9609], ["Ge", 0.2, 0.0675, 0.6907], ["O", 0.0561, 0.524, 0.62], ["O", 0.0225, 0.0398, 0.6182], ["O", 0.8769, 0.8838, 0.9128], ["O", 0.6705, 0.0156, 0.9122], ["O", 0.4429, 0.4645, 0.9621], ["N", 0.4582, 0.2347, 0.7732], ["O", 0.113, 0.7783, 0.8285], ["Ta", 0.0094, 0.6543, 0.6446], ["O", 0.4083, 0.8554, 0.6658], ["O", 0.1844, 0.0604, 0.8097], ["Ta", 0.9184, 0.7541, 0.7002], ["Ta", 0.8287, 0.5492, 0.9362], ["O", 0.3678, 0.3886, 0.9156], ["Ge", 0.2996, 0.7153, 0.6862], ["Ta", 0.4984, 0.3506, 0.9359], ["O", 0.8455, 0.5101, 0.7866], ["Ta", 0.0793, 0.4098, 0.6488], ["O", 0.4023, 0.9177, 0.9126], ["O", 0.6716, 0.298, 0.7228], ["O", 0.3674, 0.1715, 0.962], ["O", 0.8424, 0.2537, 0.6171], ["O", 0.237, 0.765, 0.7141], ["O", 0.0312, 0.8937, 0.865], ["Ge", 0.5085, 0.8618, 0.6362], ["O", 0.1919, 0.4056, 0.6782], ["O", 0.6479, 0.4739, 0.7535], ["N", 0.4399, 0.076, 0.7218], ["O", 0.1248, 0.5947, 0.8682], ["Ge", 0.6158, 0.5954, 0.7379], ["O", 0.9954, 0.9941, 0.9632], ["O", 0.9263, 0.6811, 0.7355], ["N", 0.8276, 0.6909, 0.9599], ["Ge", 0.1874, 0.1797, 0.6346], ["O", 0.6203, 0.3086, 0.6231], ["O", 0.6795, 0.0708, 0.7534], ["O", 0.1526, 0.328, 0.9623]]}, "structure_after_r2scan": {"lattice_angstrom": [[9.567, 5.524, 0.0], [-9.567, 5.524, 0.0], [0.0, 0.0, 48.178]], "sites_fractional": [["Ga", 0.0022, 0.4988, 0.5817], ["Ga", 0.1629, 0.8291, 0.582], ["Ga", 0.0003, 0.9981, 0.5802], ["Ga", 0.1648, 0.3313, 0.581], ["Ga", 0.343, 0.6711, 0.583], ["Ga", 0.3333, 0.1623, 0.5803], ["Ga", 0.5052, 0.4997, 0.5819], ["Ga", 0.6772, 0.8369, 0.5828], ["Ga", 0.4992, 0.9979, 0.5813], ["Ga", 0.6648, 0.3299, 0.5839], ["Ga", 0.828, 0.6702, 0.5857], ["Ga", 0.8309, 0.1681, 0.5826], ["N", 0.1719, 0.6663, 0.5695], ["N", 0.3305, 0.9939, 0.5687], ["N", 0.1688, 0.1679, 0.5683], ["N", 0.3347, 0.4983, 0.5706], ["N", 0.5059, 0.8356, 0.5686], ["N", 0.5001, 0.33, 0.5689], ["N", 0.664, 0.6645, 0.5677], ["N", 0.8379, 0.0068, 0.5685], ["N", 0.6638, 0.1657, 0.5692], ["N", 0.8327, 0.4983, 0.5705], ["N", 0.9983, 0.8297, 0.5689], ["N", 0.0011, 0.3334, 0.5686], ["Ga", 0.1679, 0.6669, 0.5288], ["Ga", 0.3328, 0.9985, 0.5282], ["Ga", 0.1668, 0.1669, 0.5279], ["Ga", 0.3343, 0.5004, 0.529], ["Ga", 0.5012, 0.8337, 0.5285], ["Ga", 0.5008, 0.3335, 0.5285], ["Ga", 0.6671, 0.6669, 0.5282], ["Ga", 0.8332, 0.0008, 0.5284], ["Ga", 0.6663, 0.167, 0.5286], ["Ga", 0.8327, 0.5001, 0.5295], ["Ga", 0.9988, 0.8317, 0.5286], ["Ga", 0.9998, 0.3333, 0.5282], ["N", 0.0, 0.5, 0.5152], ["N", 0.1667, 0.8333, 0.5152], ["N", 0.0, 0.0, 0.5152], ["N", 0.1667, 0.3333, 0.5152], ["N", 0.3333, 0.6667, 0.5152], ["N", 0.3333, 0.1667, 0.5152], ["N", 0.5, 0.5, 0.5152], ["N", 0.6667, 0.8333, 0.5152], ["N", 0.5, 0.0, 0.5152], ["N", 0.6667, 0.3333, 0.5152], ["N", 0.8333, 0.6667, 0.5152], ["N", 0.8333, 0.1667, 0.5152], ["Ga", 0.0, 0.5, 0.4746], ["Ga", 0.1667, 0.8333, 0.4746], ["Ga", 0.0, 0.0, 0.4746], ["Ga", 0.1667, 0.3333, 0.4746], ["Ga", 0.3333, 0.6667, 0.4746], ["Ga", 0.3333, 0.1667, 0.4746], ["Ga", 0.5, 0.5, 0.4746], ["Ga", 0.6667, 0.8333, 0.4746], ["Ga", 0.5, 0.0, 0.4746], ["Ga", 0.6667, 0.3333, 0.4746], ["Ga", 0.8333, 0.6667, 0.4746], ["Ga", 0.8333, 0.1667, 0.4746], ["N", 0.1667, 0.6667, 0.4613], ["N", 0.3333, 1.0, 0.4613], ["N", 0.1667, 0.1667, 0.4613], ["N", 0.3333, 0.5, 0.4613], ["N", 0.5, 0.8333, 0.4613], ["N", 0.5, 0.3333, 0.4613], ["N", 0.6667, 0.6667, 0.4613], ["N", 0.8333, 1.0, 0.4613], ["N", 0.6667, 0.1667, 0.4613], ["N", 0.8333, 0.5, 0.4613], ["N", 0.0, 0.8333, 0.4613], ["N", 1.0, 0.3333, 0.4613], ["Ga", 0.1667, 0.6667, 0.4207], ["Ga", 0.3333, 1.0, 0.4207], ["Ga", 0.1667, 0.1667, 0.4207], ["Ga", 0.3333, 0.5, 0.4207], ["Ga", 0.5, 0.8333, 0.4207], ["Ga", 0.5, 0.3333, 0.4207], ["Ga", 0.6667, 0.6667, 0.4207], ["Ga", 0.8333, 1.0, 0.4207], ["Ga", 0.6667, 0.1667, 0.4207], ["Ga", 0.8333, 0.5, 0.4207], ["Ga", 0.0, 0.8333, 0.4207], ["Ga", 1.0, 0.3333, 0.4207], ["N", 0.0, 0.5, 0.4074], ["N", 0.1667, 0.8333, 0.4074], ["N", 0.0, 0.0, 0.4074], ["N", 0.1667, 0.3333, 0.4074], ["N", 0.3333, 0.6667, 0.4074], ["N", 0.3333, 0.1667, 0.4074], ["N", 0.5, 0.5, 0.4074], ["N", 0.6667, 0.8333, 0.4074], ["N", 0.5, 0.0, 0.4074], ["N", 0.6667, 0.3333, 0.4074], ["N", 0.8333, 0.6667, 0.4074], ["N", 0.8333, 0.1667, 0.4074], ["Ga", 0.0, 0.5, 0.3667], ["Ga", 0.1667, 0.8333, 0.3667], ["Ga", 0.0, 0.0, 0.3667], ["Ga", 0.1667, 0.3333, 0.3667], ["Ga", 0.3333, 0.6667, 0.3667], ["Ga", 0.3333, 0.1667, 0.3667], ["Ga", 0.5, 0.5, 0.3667], ["Ga", 0.6667, 0.8333, 0.3667], ["Ga", 0.5, 0.0, 0.3667], ["Ga", 0.6667, 0.3333, 0.3667], ["Ga", 0.8333, 0.6667, 0.3667], ["Ga", 0.8333, 0.1667, 0.3667], ["N", 0.1667, 0.6667, 0.3535], ["N", 0.3333, 1.0, 0.3535], ["N", 0.1667, 0.1667, 0.3535], ["N", 0.3333, 0.5, 0.3535], ["N", 0.5, 0.8333, 0.3535], ["N", 0.5, 0.3333, 0.3535], ["N", 0.6667, 0.6667, 0.3535], ["N", 0.8333, 1.0, 0.3535], ["N", 0.6667, 0.1667, 0.3535], ["N", 0.8333, 0.5, 0.3535], ["N", 0.0, 0.8333, 0.3535], ["N", 1.0, 0.3333, 0.3535], ["H", 0.3333, 1.0, 0.3323], ["H", 0.1667, 0.1667, 0.3323], ["H", 0.3333, 0.5, 0.3323], ["H", 0.5, 0.8333, 0.3323], ["H", 0.6667, 0.6667, 0.3323], ["H", 0.6667, 0.1667, 0.3323], ["H", 0.8333, 0.5, 0.3323], ["H", 0.0, 0.8333, 0.3323], ["H", 1.0, 0.3333, 0.3323], ["Ga", 0.9976, 0.504, 0.0015], ["Ga", 0.1696, 0.8349, 0.9991], ["Ga", 0.0003, 0.0009, 0.0007], ["Ga", 0.1641, 0.3315, 0.002], ["Ga", 0.3327, 0.6627, 0.0022], ["Ga", 0.3356, 0.1685, 0.0002], ["Ga", 0.4946, 0.4978, 0.9997], ["Ga", 0.6669, 0.8351, 0.9991], ["Ga", 0.4997, 0.0025, 0.9998], ["Ga", 0.6659, 0.3376, 0.9995], ["Ga", 0.8329, 0.6705, 0.9995], ["Ga", 0.832, 0.1669, 0.9991], ["N", 0.1676, 0.6675, 0.014], ["N", 0.3342, 0.0016, 0.0133], ["N", 0.1684, 0.1669, 0.0134], ["N", 0.3308, 0.4972, 0.0147], ["N", 0.499, 0.8339, 0.0126], ["N", 0.5, 0.3351, 0.0136], ["N", 0.6624, 0.6661, 0.0127], ["N", 0.8332, 0.0022, 0.014], ["N", 0.6658, 0.1706, 0.0129], ["N", 0.8313, 0.5028, 0.0135], ["N", 0.003, 0.8334, 0.0134], ["N", 0.9972, 0.3351, 0.0128], ["Ga", 0.1668, 0.6673, 0.0542], ["Ga", 0.3334, 1.0, 0.0537], ["Ga", 0.167, 0.1661, 0.0539], ["Ga", 0.3336, 0.4996, 0.0546], ["Ga", 0.5007, 0.834, 0.0536], ["Ga", 0.5002, 0.3337, 0.0538], ["Ga", 0.666, 0.6667, 0.0534], ["Ga", 0.8332, 0.0004, 0.0538], ["Ga", 0.6667, 0.1676, 0.0534], ["Ga", 0.8325, 0.5005, 0.0539], ["Ga", 0.0006, 0.8331, 0.0536], ["Ga", 0.9989, 0.3331, 0.0537], ["N", 0.0, 0.5, 0.0672], ["N", 0.1667, 0.8333, 0.0672], ["N", 0.0, 0.0, 0.0672], ["N", 0.1667, 0.3333, 0.0672], ["N", 0.3333, 0.6667, 0.0672], ["N", 0.3333, 0.1667, 0.0672], ["N", 0.5, 0.5, 0.0672], ["N", 0.6667, 0.8333, 0.0672], ["N", 0.5, 0.0, 0.0672], ["N", 0.6667, 0.3333, 0.0672], ["N", 0.8333, 0.6667, 0.0672], ["N", 0.8333, 0.1667, 0.0672], ["Ga", 0.0, 0.5, 0.1078], ["Ga", 0.1667, 0.8333, 0.1078], ["Ga", 0.0, 0.0, 0.1078], ["Ga", 0.1667, 0.3333, 0.1078], ["Ga", 0.3333, 0.6667, 0.1078], ["Ga", 0.3333, 0.1667, 0.1078], ["Ga", 0.5, 0.5, 0.1078], ["Ga", 0.6667, 0.8333, 0.1078], ["Ga", 0.5, 0.0, 0.1078], ["Ga", 0.6667, 0.3333, 0.1078], ["Ga", 0.8333, 0.6667, 0.1078], ["Ga", 0.8333, 0.1667, 0.1078], ["N", 0.1667, 0.6667, 0.1211], ["N", 0.3333, 1.0, 0.1211], ["N", 0.1667, 0.1667, 0.1211], ["N", 0.3333, 0.5, 0.1211], ["N", 0.5, 0.8333, 0.1211], ["N", 0.5, 0.3333, 0.1211], ["N", 0.6667, 0.6667, 0.1211], ["N", 0.8333, 1.0, 0.1211], ["N", 0.6667, 0.1667, 0.1211], ["N", 0.8333, 0.5, 0.1211], ["N", 0.0, 0.8333, 0.1211], ["N", 1.0, 0.3333, 0.1211], ["Ga", 0.1667, 0.6667, 0.1617], ["Ga", 0.3333, 1.0, 0.1617], ["Ga", 0.1667, 0.1667, 0.1617], ["Ga", 0.3333, 0.5, 0.1617], ["Ga", 0.5, 0.8333, 0.1617], ["Ga", 0.5, 0.3333, 0.1617], ["Ga", 0.6667, 0.6667, 0.1617], ["Ga", 0.8333, 1.0, 0.1617], ["Ga", 0.6667, 0.1667, 0.1617], ["Ga", 0.8333, 0.5, 0.1617], ["Ga", 0.0, 0.8333, 0.1617], ["Ga", 1.0, 0.3333, 0.1617], ["N", 0.0, 0.5, 0.175], ["N", 0.1667, 0.8333, 0.175], ["N", 0.0, 0.0, 0.175], ["N", 0.1667, 0.3333, 0.175], ["N", 0.3333, 0.6667, 0.175], ["N", 0.3333, 0.1667, 0.175], ["N", 0.5, 0.5, 0.175], ["N", 0.6667, 0.8333, 0.175], ["N", 0.5, 0.0, 0.175], ["N", 0.6667, 0.3333, 0.175], ["N", 0.8333, 0.6667, 0.175], ["N", 0.8333, 0.1667, 0.175], ["Ga", 0.0, 0.5, 0.2156], ["Ga", 0.1667, 0.8333, 0.2156], ["Ga", 0.0, 0.0, 0.2156], ["Ga", 0.1667, 0.3333, 0.2156], ["Ga", 0.3333, 0.6667, 0.2156], ["Ga", 0.3333, 0.1667, 0.2156], ["Ga", 0.5, 0.5, 0.2156], ["Ga", 0.6667, 0.8333, 0.2156], ["Ga", 0.5, 0.0, 0.2156], ["Ga", 0.6667, 0.3333, 0.2156], ["Ga", 0.8333, 0.6667, 0.2156], ["Ga", 0.8333, 0.1667, 0.2156], ["N", 0.1667, 0.6667, 0.2289], ["N", 0.3333, 1.0, 0.2289], ["N", 0.1667, 0.1667, 0.2289], ["N", 0.3333, 0.5, 0.2289], ["N", 0.5, 0.8333, 0.2289], ["N", 0.5, 0.3333, 0.2289], ["N", 0.6667, 0.6667, 0.2289], ["N", 0.8333, 1.0, 0.2289], ["N", 0.6667, 0.1667, 0.2289], ["N", 0.8333, 0.5, 0.2289], ["N", 0.0, 0.8333, 0.2289], ["N", 1.0, 0.3333, 0.2289], ["H", 0.3333, 1.0, 0.2501], ["H", 0.1667, 0.1667, 0.2501], ["H", 0.3333, 0.5, 0.2501], ["H", 0.5, 0.8333, 0.2501], ["H", 0.6667, 0.6667, 0.2501], ["H", 0.6667, 0.1667, 0.2501], ["H", 0.8333, 0.5, 0.2501], ["H", 0.0, 0.8333, 0.2501], ["H", 1.0, 0.3333, 0.2501], ["Ge", 0.6725, 0.0084, 0.948], ["Ta", 0.0307, 0.8781, 0.8255], ["O", 0.9196, 0.3546, 0.6661], ["O", 0.3107, 0.1344, 0.6183], ["Ge", 0.1735, 0.6651, 0.9496], ["Ta", 0.6489, 0.3893, 0.7945], ["O", 0.1252, 0.6631, 0.7722], ["O", 0.8496, 0.1744, 0.7078], ["O", 0.1815, 0.9749, 0.9148], ["Ta", 0.6751, 0.1115, 0.7155], ["O", 0.4733, 0.4341, 0.7222], ["Ta", 0.5317, 0.9357, 0.8821], ["O", 0.661, 0.4872, 0.9163], ["O", 0.0001, 0.5512, 0.9634], ["N", 0.7254, 0.7055, 0.7118], ["O", 0.9517, 0.777, 0.7915], ["O", 0.8028, 0.8014, 0.6103], ["O", 0.8769, 0.9121, 0.827], ["Ta", 0.0139, 0.4155, 0.8939], ["O", 0.6075, 0.4996, 0.8119], ["Ge", 0.0161, 0.8576, 0.9011], ["O", 0.6404, 0.8225, 0.6608], ["O", 0.518, 0.0105, 0.9607], ["O", 0.2811, 0.6545, 0.8169], ["O", 0.5678, 0.6786, 0.7574], ["O", 0.165, 0.5999, 0.664], ["O", 0.6817, 0.2928, 0.8241], ["O", 0.8378, 0.5877, 0.6226], ["O", 0.4783, 0.9943, 0.6208], ["Ge", 0.8411, 0.8531, 0.9489], ["O", 0.5552, 0.5426, 0.6705], ["O", 0.6695, 0.3839, 0.9616], ["O", 0.5668, 0.5101, 0.6179], ["O", 0.3593, 0.9349, 0.8058], ["O", 0.3249, 0.0382, 0.67], ["Ge", 0.212, 0.6955, 0.8462], ["O", 0.6339, 0.8721, 0.8595], ["N", 0.6812, 0.8545, 0.9595], ["O", 0.4131, 0.6271, 0.695], ["N", 0.6286, 0.1112, 0.6699], ["Ta", 0.3406, 0.0057, 0.9353], ["O", 0.8304, 0.5702, 0.6726], ["O", 0.0743, 0.7617, 0.6756], ["Ge", 0.326, 0.8955, 0.7373], ["O", 0.2955, 0.6134, 0.9639], ["O", 0.1074, 0.0897, 0.6665], ["Ta", 0.4934, 0.2495, 0.7336], ["O", 0.4707, 0.1877, 0.9164], ["O", 0.9676, 0.6848, 0.9115], ["O", 0.6035, 0.8833, 0.7165], ["O", 0.358, 0.813, 0.8641], ["Ta", 0.5888, 0.8629, 0.7616], ["Ge", 0.7407, 0.2082, 0.845], ["Ge", 0.6073, 0.7541, 0.6947], ["O", 0.1106, 0.3321, 0.9088], ["O", 0.6766, 0.9342, 0.6177], ["Ge", 0.9619, 0.6494, 0.7717], ["O", 0.5545, 0.3121, 0.6709], ["N", 0.399, 0.8148, 0.7611], ["O", 0.1817, 0.5719, 0.92], ["O", 0.2217, 0.9362, 0.7595], ["Ta", 0.2586, 0.4414, 0.9371], ["O", 0.8851, 0.4174, 0.9176], ["O", 0.1145, 0.792, 0.6198], ["Ge", 0.3183, 0.0496, 0.7878], ["O", 0.0716, 0.9254, 0.7115], ["O", 0.8783, 0.2919, 0.8681], ["Ta", 0.4904, 0.139, 0.65], ["O", 0.1493, 0.3123, 0.6219], ["O", 0.6308, 0.8628, 0.7992], ["O", 0.5874, 0.1028, 0.8646], ["O", 0.3382, 0.3123, 0.6528], ["O", 0.3953, 0.694, 0.6202], ["O", 0.7909, 0.1101, 0.825], ["Ta", 0.3763, 0.4094, 0.6856], ["Ge", 0.7326, 0.9325, 0.8291], ["O", 0.8837, 0.0971, 0.6566], ["Ta", 0.8403, 0.9202, 0.6415], ["Ge", 0.7924, 0.1856, 0.6521], ["Ta", 0.6568, 0.4763, 0.6467], ["O", 0.8783, 0.8305, 0.6686], ["O", 0.811, 0.1621, 0.9613], ["Ge", 0.2809, 0.763, 0.7907], ["O", 0.3127, 0.2172, 0.7074], ["N", 0.2212, 0.8378, 0.9607], ["Ge", 0.201, 0.0541, 0.6909], ["O", 0.0533, 0.5174, 0.6205], ["O", 0.0224, 0.0355, 0.6183], ["O", 0.8771, 0.8772, 0.9127], ["O", 0.6653, 0.9998, 0.9116], ["O", 0.4427, 0.4597, 0.9624], ["N", 0.459, 0.216, 0.7743], ["O", 0.1069, 0.7533, 0.8303], ["Ta", 0.0123, 0.6496, 0.6438], ["O", 0.4173, 0.8495, 0.6668], ["O", 0.1847, 0.04, 0.8105], ["Ta", 0.9215, 0.7378, 0.7004], ["Ta", 0.828, 0.5439, 0.9366], ["O", 0.3662, 0.3813, 0.9159], ["Ge", 0.3066, 0.7071, 0.6866], ["Ta", 0.4981, 0.3463, 0.9358], ["O", 0.8477, 0.4899, 0.7866], ["Ta", 0.0893, 0.408, 0.6497], ["O", 0.3979, 0.9099, 0.9121], ["O", 0.6737, 0.2843, 0.7238], ["O", 0.3685, 0.1679, 0.9621], ["O", 0.8447, 0.2421, 0.6177], ["O", 0.2388, 0.7513, 0.7144], ["O", 0.035, 0.8849, 0.8655], ["Ge", 0.511, 0.8529, 0.6364], ["O", 0.1955, 0.3956, 0.6792], ["O", 0.6466, 0.4574, 0.7551], ["N", 0.441, 0.0611, 0.7227], ["O", 0.1065, 0.5511, 0.866], ["Ge", 0.6199, 0.5809, 0.7385], ["O", 0.9938, 0.9902, 0.9633], ["O", 0.9268, 0.6633, 0.7358], ["N", 0.8283, 0.687, 0.9603], ["Ge", 0.1874, 0.1698, 0.635], ["O", 0.6222, 0.3019, 0.6232], ["O", 0.677, 0.0564, 0.7544], ["O", 0.152, 0.3205, 0.9634]]}, "definitions": "The barrier for holes is the channel's valence edge less the insulator's, and that for electrons is the insulator's conduction edge less the channel's. By our own rule, the glass's valence edge passes over one filled level for every 20 anions, which in oxides usually puts it 0.2 to 0.7 eV under the highest, and with nitrogen can put it further. Its conduction edge passes over up to as many empty levels that are spread over fewer than ten atoms.", "run_times": ["r²SCAN and HSE06 on the channel's crystal (4 atoms): 11 s on 16 vCPUs (Intel Xeon).", "melt, quench and vibrations of the glass with PET-MAD, 6 runs (107 atoms): 2,530 to 3,588 s each on 4 vCPUs (AMD EPYC).", "r²SCAN relaxation of the glass in the DFT code, 6 runs (107 atoms): 284 to 947 s each on 16 vCPUs (AMD EPYC, Intel Xeon).", "levels of the glass in the DFT code, once with HSE06 and twice with dielectric-dependent PBE0, 6 runs (107 atoms): 314 to 461 s each on 16 vCPUs (AMD EPYC, Intel Xeon).", "melt and quench of the insulator on the channel with PET-MAD, 10 runs (290 atoms): 833 to 2,041 s each on 16 vCPUs (AMD EPYC, Intel Xeon).", "r²SCAN relaxation of the stack in the DFT code, 10 runs (380 atoms): 496 to 804 s each on 16 vCPUs (AMD EPYC, Intel Xeon)."]}